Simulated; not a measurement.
{"formula": "KLuW2O8", "space_group": "C2/c", "property": "relaxed structure and ground state", "method": {"name": "r²SCAN0", "program": "dft", "in_general": "The crystal is relaxed with density functional theory in a plane-wave PAW code, using r²SCAN0, a hybrid of r²SCAN with a quarter of exact exchange, with spin. DFT starts from a learned potential's guess (PET-MAD or PET-OMat) where that lies near the starting structure, and from the starting structure too where the guess goes far. A few collinear magnetic orders are tried wherever a moment survives, and the relaxation keeps the starting symmetry unless such an order lowers it. All this is at 0 K, for perfectly ordered crystals, without zero-point energy, spin–orbit coupling, a Hubbard U or long-range dispersion forces. Here r²SCAN relaxes each crystal first and searches its magnetic orders. r²SCAN0 then relaxes it again on a coarser k-mesh, and its energy is corrected to the usual mesh by the change that r²SCAN shows between the two. In HSE06, where we tested it, that leaves an error of about 2 meV per atom in an insulator, and up to 20 in a metal. Where both functionals give a crystal no moments and a gap of over 0.15 eV, and r²SCAN shows that the coarser mesh displaces its structure, that is corrected in the same way."}, "structure": {"cell": {"a": 10.571, "b": 10.215, "c": 7.447, "beta": 130.8}, "sites": [["K", "4e", 0, 0.2013, 0.25], ["Lu", "4e", 0, 0.773, 0.25], ["W", "8f", 0.1975, 0.4994, 0.235], ["O", "8f", 0.0221, 0.391, 0.9675], ["O", "8f", 0.1267, 0.0842, 0.6896], ["O", "8f", 0.1914, 0.4246, 0.4437], ["O", "8f", 0.221, 0.1568, 0.1227]], "relaxed_in": "r²SCAN0", "starting_structure": "a measured one from the Crystallography Open Database", "before_relaxation": {"space_group": "C2/c", "cell": {"a": 10.591, "b": 10.245, "c": 7.5, "beta": 130.73}, "sites": [["K", "4e", 0, 0.201, 0.25], ["Lu", "4e", 0, 0.7718, 0.25], ["W", "8f", 0.1971, 0.4999, 0.2356], ["O", "8f", 0.0233, 0.3894, 0.9686], ["O", "8f", 0.1266, 0.083, 0.6891], ["O", "8f", 0.1901, 0.4232, 0.4421], ["O", "8f", 0.2212, 0.1588, 0.1218]]}}, "values": {"volume_Å3_per_atom": 12.68, "density_g_per_cm3": 7.74, "formation_energy_eV_per_atom": -2.715, "band_gap_eV": 6.26, "least_direct_gap_eV": 6.28, "magnetic_order": "none"}, "measured": ["Measured at an unlisted temperature: a = 10.591 Å, b = 10.245 Å, c = 7.500 Å and β = 130.73° (Wang et al., Crystal Growth & Design, 2005; COD 4505086). The relaxed volume is 1.3% smaller. In the measured cell, the relaxed fractional coordinates put every atom within 0.03 Å of its measured place."], "notes_on_the_results": {"notes": ["Relaxed KLuW₂O₈: space group C2/c, 24 atoms in the primitive cell, 12.68 Å³ per atom, 7.74 g/cm³", "Neighbours: K has 12 O at 2.75 to 3.36 Å [2 more O at 3.82 Å]. Lu has 8 O (6 at 2.22 to 2.28 and 2 at 2.71 Å). W has 6 O at 1.77 to 2.26 Å [WO₆ octahedron, uneven bonds, angles 73 to 104°]. O1 has 2 W at 1.95 and 2.08 Å, 1 Lu at 2.23 Å and 1 K at 2.98 Å. O2 has 1 W at 1.77 Å, 1 Lu at 2.22 Å and 2 K at 2.87 and 3.36 Å. O3 has 2 W at 1.77 and 2.26 Å (134° apart) and 2 K at 2.75 and 2.79 Å. O4 has 1 W at 1.80 Å, 2 Lu at 2.28 and 2.71 Å and 1 K at 3.08 Å. The shortest W–W distance is 3.25 Å, Lu–W 3.53 Å, K–W 3.62 Å and K–Lu 3.73 Å.", "Formation energy: −2.715 eV per atom, from bcc K (space group Im-3m), hcp Lu (space group P6_3/mmc, ferromagnetic in the lowest state that our search found in r²SCAN0, unlike the real metal), bcc W (space group Im-3m) and O₂ molecules.", "Magnetism: no moments.", "r²SCAN had relaxed the crystal to 12.85 Å³ per atom.", "Band gap (r²SCAN0): 6.26 eV, indirect, from the zone-boundary point k = (0, 1, 0) to a point near k = (0, 0.42, 0). The least direct gap is 6.28 eV, at a point near k = (0, 0.42, 0). On this structure r²SCAN's gap is 4.14 eV, from a point near k = (0.23, 0.41, −0.17) to a point near k = (0, 0.42, 0), and its least direct gap is 4.15 eV. Here k is in the reciprocal axes of the conventional cell."]}, "run_times": {"this_calculation": ["r²SCAN single point, 2 runs (24 atoms): 6 s (12 k-points) and 13 s (3×3×3 k-mesh, spin-polarised) on 4 vCPUs (AMD EPYC).", "r²SCAN single point, 2 runs (24 atoms, 5×5×5 k-mesh): 8 to 26 s each on 16 vCPUs.", "r²SCAN relaxation (24 atoms, 3×3×3 k-mesh, 7 steps): 9 s on 16 vCPUs (AMD EPYC).", "r²SCAN0 relaxation (24 atoms, 12 k-points, 8 steps): 79 s on 16 vCPUs (Intel Xeon).", "r²SCAN single point with band energies, 2 runs (24 atoms, 3×3×3 k-mesh): 7 s (bands at 31 k-points) and 12 s (bands at 77 k-points) on 16 vCPUs (AMD EPYC).", "r²SCAN single point with band energies (24 atoms, 3×3×3 k-mesh, bands at 15 k-points): 10 s on 4 vCPUs (AMD EPYC).", "r²SCAN0 single point with band energies (24 atoms, 16 k-points, bands at 2 k-points): 22 s on 16 vCPUs (AMD EPYC).", "Together these used 45 vCPU-minutes."]}}